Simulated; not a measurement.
{"formula": "MnSc2HfS6", "space_group": "R3", "property": "magnetocrystalline anisotropy and orbital moments", "method": {"name": "r²SCAN with spin–orbit coupling, in the projected form, by second variation", "program": "dft", "known_error": "On insulators with first-row d³ or high-spin d⁵ ions in our tests, it missed the measured anisotropy by up to 0.35 meV per magnetic atom. On eight of those in the DFT code, second variation missed by up to 0.13 meV, which was half of that crystal's measured value, and gave the wrong sign for one with a tiny anisotropy. r²SCAN has no unique form for spins that can tilt. On 60 random magnets with small cells, in the DFT code but with older PAW data and coarser k-meshes, the spin–orbit part in its multicollinear form, which we trust less, differed from the projected form's by a median of 21%, and had the other sign for 6. In the projected form, second variation came within 10% of self-consistent runs for 56 of the 58 of those that had both."}, "notes": ["With so heavy an element, second variation can be a third off a self-consistent result.", "The anisotropy is for 0 K, and includes the dipolar energy. We haven't tested the orbital moments against measurements.", "The remaining notes are on the crystal's structure and ground state.", "r²SCAN can choose the wrong magnetic order, or give one to a crystal that really has none."], "caution": "Some of these results are doubtful; see the notes after them.", "structure": {"cell": {"a": 6.414, "c": 17.565}, "sites": [["Mn", "3a", 0, 0, 0], ["Sc", "3a", 0, 0, 0.1947], ["Sc", "3a", 0, 0, 0.6974], ["Hf", "3a", 0, 0, 0.5062], ["S", "9b", -0.0024, 0.3073, 0.6007], ["S", "9b", 0.0095, 0.6916, 0.1005]], "relaxed_in": "r²SCAN", "starting_structure": "a calculated one from the Alexandria database"}, "values": {"anisotropy_constant_MJ_per_m3": -0.064, "anisotropy_energy_meV_per_magnetic_atom": -0.084, "easy_plane_at_right_angles_to": "c", "direction_is_clear_of_the_known_error": false, "orbital_moments_μB": {"spins along c": {"Mn": 0.005}, "spins along a": {"Mn": 0.005}}}, "ground_state": {"method": "r²SCAN", "program": "dft", "energy_above_hull_meV_per_atom": 57, "magnetic_order": "antiferromagnetic"}, "notes_on_the_results": {"notes": ["In the calculated order, spins are parallel out to 6.41 Å, and opposed in all of the Mn–Mn pairs at 6.93 Å and in all at 9.44 Å. The real crystal's pattern can be another.", "Spin–orbit coupling is added to the collinear state by second variation. In r²SCAN the spin moments within atomic spheres are Mn ±4.30 μB. Without spin–orbit coupling, and on a rough k-mesh, the gap is about 1.7 eV.", "The spins come out lying in the plane at right angles to c. Along c they cost 0.084 meV per magnetic atom more, so K = −0.064 MJ/m³. In our tests on insulators semilocal functionals have missed by as much as this K, so which direction is easiest is in some doubt.", "In meV per magnetic atom, the energy along a less that along c is made of −0.046 from spin–orbit coupling in second variation and −0.038 from the dipolar fields between the atoms (without a sample's shape). Half the change in each element's spin–orbit energy is Mn −0.032, Sc −0.003, Hf −0.014, S +0.003. That splits what two elements cause together equally between them, and would add up to the first part if second order were exact.", "Orbital moments are means over a site's atoms, projected on orthogonalised (Löwdin) atomic orbitals, in second variation, and positive where parallel to the atom's spin.", "The dipolar part is summed over the spin density of the run without spin–orbit coupling. It leaves out each atom's field on itself, taking an atom to be all the points that lie nearest to it. With touching spheres as the atoms, it would be −0.037 meV per magnetic atom, in place of −0.038.", "In its projected form, r²SCAN sees the spin density only along the direction that is being tested, so a tilt of the spins away from that direction has no exchange field.", "The finest k-mesh has 256 points, with a smearing of 0.05 eV. The directions are compared by their free energies at that smearing. The PAW data and the cutoff, of 528 eV, are the defaults of the DFT code.", "The remaining notes are on the crystal's structure and ground state.", "Without a U, the gap in r²SCAN of a compound with moments on an open d shell can be several times too narrow."]}, "run_times": {"this_property": ["r²SCAN single point (20 atoms, 32 k-points, spin-polarised): 37 s on 4 vCPUs (Intel Xeon).", "NumPy and SciPy, dipolar sum over the spin density: 20 s on 4 vCPUs (Intel Xeon).", "r²SCAN single point with force-theorem magnetic anisotropy, continued from the converged state, 2 runs (20 atoms, 32 k-points, spin-polarised): 2.8 min and 9.8 min (256-point k-mesh for the non-self-consistent bands) on 4 vCPUs (Intel Xeon).", "Together these used 54 vCPU-minutes."]}}